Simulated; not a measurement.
{"formula": "GeI3Br4", "space_group": "Amm2", "property": "plasma frequency and Fermi velocity", "method": {"name": "r²SCAN+rVV10", "program": "The DFT code and BoltzTraP2 26.3.1", "known_error": "In our tests on 28 metals, its plasma frequencies missed the measured ones by 13% in the median and were mostly too high, most of all in the magnets Fe and FeSn, at 1.7 and 2.6 times the measured."}, "notes": ["BoltzTraP2 interpolated the bands from 310 irreducible k-points. The sums over the Fermi surface are at 300 K, without spin–orbit coupling. The plasma frequency is Drude's, unscreened. All electrons are taken to have one mean free path λ, which isn't calculated. Correlations that make electrons heavier are left out."], "caution": "Some of these results are doubtful; see the notes after them.", "structure": {"cell": {"a": 8.062, "b": 12.051, "c": 6.428}, "sites": [["Ge", "2a", 0, 0, 0], ["I", "2b", 0.5, 0, 0.3327], ["I", "4e", 0.5, 0.2412, 0.3452], ["Br", "4c", 0.2243, 0, 0.7821], ["Br", "4d", 0, 0.1545, 0.2057]], "relaxed_in": "r²SCAN+rVV10", "starting_structure": "a calculated one from the Alexandria database"}, "values": {"plasma_frequency_eV": 2.52, "rms_fermi_velocity_1e5_m_per_s": 12.2, "resistivity_times_mean_free_path_1e-16_ohm_m2": 93.8, "lowest_plasma_frequency_eV": 0.04, "highest_plasma_frequency_eV": 4.36, "resistivity_times_mean_free_path_along_best_axis_1e-16_ohm_m2": 31.4, "resistivity_times_mean_free_path_along_worst_axis_1e-16_ohm_m2": null}, "ground_state": {"method": "r²SCAN+rVV10", "program": "dft", "energy_above_hull_meV_per_atom": 42, "magnetic_order": "none"}, "notes_on_the_results": {"notes": ["The plasma frequency is 4.36 eV along c, 0.31 along b and 0.04 along a, with a root mean square of 2.52. On their own k-mesh, these sums have 0.064 states per eV and atom at the Fermi level.", "The resistivity times λ is 31.4 × 10⁻¹⁶ Ω m² along c, 6000 along b and over 100000 along a, with a harmonic mean of 93.8. A product of over 999 isn't given as a value, since it is only rough, and the k-mesh's noise can make it far too low.", "A plasma frequency under 0.2 eV may be mostly the k-mesh's noise.", "Its free electrons move almost only along one direction. Such a metal often opens a gap by a Peierls distortion, which needs a larger cell or less symmetry than the relaxation allows.", "The remaining notes are on the crystal's structure and ground state.", "The crystal's relaxation began in space group Pm with 16 atoms in the primitive cell, and ended within 0.03 Å of the higher symmetry of space group Amm2.", "In our runs, under 1% of the halogen-rich crystals that began from a measured structure were metals without moments. So the real crystal may distort, split its valences or take moments, and have a gap, though HSE06 seldom opened one in such a metal's own structure."]}, "run_times": {"this_property": ["r²SCAN+rVV10 single point with band energies, 5 runs (8 atoms, 144 k-points): from 13 s (bands at 51 k-points) to 42 s (bands at 320 k-points) on 16 vCPUs (Intel Xeon), summing to 2.1 min.", "BoltzTraP2, band interpolation and Boltzmann transport, 3 runs (8 atoms, 1 band): from 2 s (124 irreducible k-points) to 3 s (51 irreducible k-points) on 4 vCPUs (AMD EPYC), summing to 7 s.", "Together these used 34 vCPU-minutes."]}}